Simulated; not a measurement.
{"formula": "Fe6CoIr", "space_group": "P4/mmm", "property": "orbital make-up of the electronic states", "method": {"name": "r²SCAN, with Löwdin's projections of the states", "program": "our DFT code", "known_error": "In our tests on 61 crystals, our DFT code and VASP agreed within 0.05 eV on a centre and 1 point on a share nine times in ten, but another choice of orbitals often changes a share by 10 to 60% of itself, and typically moves a centre by 0.1 eV, or by 0.3 for an early metal's d and 0.7 for a metal's p."}, "notes": ["Our DFT code projects the states on free atoms' orbitals, made orthogonal by Löwdin's method, and our own script averages over energy, so counts and shares are approximate.", "A shell's centre is the mean energy of the middle 80% of its filled states, over all its element's atoms, and its marks are the means around their 10% and 90% points. Its count includes its share of the bonds, so a formally empty shell has one too.", "Energies are from the Fermi level, and states are counted down to −12 eV. A shell may have gaps between its marks, so its centre is a mean and needn't be a level. Weight in a distant band can pull a mark far out, and the centre too.", "Densities of states are of both spins, and are converged to about 5%, except beside narrow peaks and in dips. Those at the Fermi level are averaged over about 0.1 eV, so beside a steep edge they take in its tail.", "The rest of the states lies in shells that aren't named, such as most elements' outer s, or in no orbital, as between the atoms. Most metals' empty p shells aren't projected on, so their neighbours' counts and shares take in part of that weight.", "These states are calculated without spin–orbit coupling, which would split Ir 5d.", "The remaining notes are on the crystal's structure and ground state.", "r²SCAN puts the magnetic metals Cr, Fe and Co too low in energy beside many of their compounds, so one that has been made can seem unstable, most of all where that element is among its competing phases.", "The magnetic orders were compared without spin–orbit coupling, which is strong on Ir, and can change which is lowest.", "r²SCAN can give a metal moments that are too large, or that the real one lacks, and can choose the wrong order."], "structure": {"cell": {"a": 4.09, "c": 5.782}, "sites": [["Fe", "1a", 0, 0, 0], ["Fe", "1d", 0.5, 0.5, 0.5], ["Fe", "4i", 0, 0.5, 0.259], ["Co", "1b", 0, 0, 0.5], ["Ir", "1c", 0.5, 0.5, 0]], "relaxed_in": "r²SCAN", "starting_structure": "a calculated one from the Open Quantum Materials Database"}, "values": {"filled_shells": {"Fe 3d": {"electrons_per_atom": 6.7, "centre_eV": -2.65, "lower_mark_eV": -4.9, "upper_mark_eV": -0.8}, "Co 3d": {"electrons_per_atom": 7.7, "centre_eV": -2.7, "lower_mark_eV": -4.6, "upper_mark_eV": -1.3}, "Ir 5d": {"electrons_per_atom": 8.1, "centre_eV": -3.42, "lower_mark_eV": -5.5, "upper_mark_eV": -1.0}}, "states_at_the_fermi_level_per_eV_per_atom": 0.31, "mean_states_per_eV_per_atom_in_ranges_from_the_fermi_level": {"−1.5 to 0 eV": 1.13, "−0.3 to 0 eV": 0.41, "0 to 0.3 eV": 0.37, "0 to 1.5 eV": 0.61}, "shares_at_the_fermi_level_percent": {"Fe 3d": 62, "Ir 5d": 11, "Co 3d": 9, "the rest": 18}, "states_at_the_fermi_level_per_eV_per_atom_of_its_element": {"Fe 3d": 0.26, "Co 3d": 0.22, "Ir 5d": 0.28}}, "ground_state": {"method": "r²SCAN", "program": "our DFT code", "energy_above_hull_meV_per_atom": 10, "magnetic_order": "ferromagnetic"}, "notes_on_the_results": {"notes": ["Within 1.5 eV of the Fermi level the density of states, per eV and atom and averaged over about 0.1 eV, is highest (1.76) at −0.85 eV. Within 1.5 eV of the Fermi level it is lowest (0.26) at +0.45 eV."]}, "run_times": {"this_property": ["Our DFT code, r²SCAN single point with density of states (8 atoms, 486 k-points, 3,072-point k-mesh for the density of states, spin-polarised): 30 s on 16 vCPUs (AMD EPYC)."]}}